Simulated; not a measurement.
{"formula": "CdZn4Se5", "space_group": "R3m", "property": "point defect", "of": {"defect": "Al on Zn's site", "site": ["Zn", "3a", 0, 0, 0.1979]}, "method": {"name": "DD-RSH-CAM supercell at one k-point, with the atoms held where r²SCAN left them after a search in PBEsol, and corrected for its size", "program": "VASP 6.6.1, with our DFT code for the band gap and the permittivities, and pydefect 0.10.1 for the correction", "known_error": "Seventeen donors' levels were 0.19 eV from measured ones on average, but the six deeper than 0.1 eV were 0.4 off and the worst 1.7."}, "notes": ["Only the nearest neighbours are listed, so longer bonds may be left out.", "A shallow level's depth isn't the hybrid's own, since the model takes its mass and permittivity from the study in r²SCAN.", "The remaining notes are on the crystal's structure and ground state.", "The gap in r²SCAN is typically 20 to 30% too narrow, by our tests."], "caution": "Some of these results are doubtful; see the notes after them.", "structure": {"cell": {"a": 4.061, "c": 50.14}, "sites": [["Cd", "3a", 0, 0, 0], ["Zn", "3a", 0, 0, 0.1979], ["Zn", "3a", 0, 0, 0.4018], ["Zn", "3a", 0, 0, 0.5958], ["Zn", "3a", 0, 0, 0.7998], ["Se", "3a", 0, 0, 0.0526], ["Se", "3a", 0, 0, 0.2468], ["Se", "3a", 0, 0, 0.4507], ["Se", "3a", 0, 0, 0.6445], ["Se", "3a", 0, 0, 0.8487]], "relaxed_in": "r²SCAN", "starting_structure": "a calculated one from the Alexandria database"}, "values": {"host_band_gap_eV": 2.46, "stable_charges": [1, 0], "transition_levels": [{"charges": "+1/0", "above_valence_band_eV": 2.44, "below_conduction_band_eV": 0.02, "kind": "shallow donor"}]}, "ground_state": {"method": "r²SCAN", "program": "our DFT code", "energy_above_hull_meV_per_atom": 17, "magnetic_order": "none"}, "notes_on_the_results": {"notes": ["Charges from +1 to −1 were calculated, in a supercell of 70 atoms whose images lie 10.7 Å apart. There, at one mean-value k-point, away from Γ, VASP relaxed twelve defect structures with PBEsol, and then, with r²SCAN, the best at each charge that the defect held. A relaxation stops, often at its first step in the second functional, once it is predicted to gain under 4 meV more in the first or 8 meV in the second, and that gain is counted. One that runs out of steps may have up to 50 meV left. The size correction (after Kumagai and Oba) uses a static permittivity of 9.6 to 9.8 by axis. Of three sites it is on the one that is lowest at a charge of +1, by 0.03 and 0.05 eV in PBEsol. Its other charges were started only there, and on another site its levels may differ. Of the four sites that Zn has, only three were calculated.", "VASP then ran DD-RSH-CAM on two of the defect's structures and on the perfect cell, with the atoms held. Those are the states that were stable in r²SCAN or might become so, and the hybrid hasn't tested any other charge. The valence-band top is the perfect cell's highest level, moved by r²SCAN's step from its k-point to the true top, and the gap of 2.5 eV is DD-RSH-CAM's by our DFT code. DD-RSH-CAM's share of exact exchange falls from 100% at short range to 15% at long range, which is the inverse of the crystal's electronic permittivity, and is half way between at 0.4 Å.", "As the Fermi level rises through the gap, the defect's charge goes from +1 to 0. (+1/0) is shallow: no deeper state of its electron was found, and a hydrogen-like model with a calculated band mass of 0.13 free-electron masses binds it by roughly 0.019 eV. No negative state was found to be stable in the gap.", "Counting from the valence-band top, the study from r²SCAN's energies, in HSE06's gap of 1.9 eV, has (+1/0) shallow, about 0.019 eV from the conduction-band bottom by a hydrogen-like model.", "At a charge of +1, it has 4 Se at 2.39 to 2.43 Å, where Zn had 4 Se at 2.47 Å.", "In DD-RSH-CAM some of the charge is in a band at a charge of 0, so that state is left out.", "These further numbers aren't settled. A state at a charge of 0 isn't counted, since some of the charge is in a band. If it is counted, then by DD-RSH-CAM's own states, at +1 and 0, (+1/0) lies 0.88 eV inside the conduction band. The energy of so spread an electron depends on the cell. At its one k-point, the perfect crystal's lowest empty level lies 1.23 eV above the conduction-band bottom, and the electron gains up to 0.23 eV by exchange with itself.", "The remaining notes are on the crystal's structure and ground state.", "Another structure of this formula, one from the Materials Project in space group I-4m2, lies 8 meV per atom below the crystal."]}, "run_times": {"this_property": ["Our DFT code, r²SCAN DFPT permittivity and Born charges with their ground state (10 atoms, 121 k-points, further k-points of its own for the field's response): 62 s on 16 vCPUs (AMD EPYC).", "Our DFT code, RPA@r²SCAN dielectric matrix at one q-point with its ground state (10 atoms, 4 k-points, 996 empty bands, 150 eV screening cutoff): 33 s on 16 vCPUs (Intel Xeon).", "Our DFT code, DD-RSH-CAM single point (10 atoms, 100 k-points): 91 s on 16 vCPUs (AMD EPYC).", "Our DFT code, r²SCAN single point (10 atoms, 49 k-points): 9 s on 4 vCPUs (AMD EPYC).", "Our DFT code, HSE06 single point (10 atoms, 100 k-points): 84 s on 16 vCPUs (AMD EPYC).", "Our DFT code, r²SCAN single point with band energies (10 atoms, 100 k-points, bands at 4 k-points): 11 s on 4 vCPUs (AMD EPYC).", "Our DFT code, r²SCAN DFPT Γ-point phonons, permittivity and Born charges with their ground state (10 atoms, 121 k-points, further k-points of its own for the field's response): 79 s on 16 vCPUs (AMD EPYC).", "pydefect, finite-size charge corrections, 13 runs: 2 to 5 s each on 4 vCPUs (AMD EPYC), summing to 35 s.", "Its runs, timed or not, include those on the perfect crystal, and the semilocal search for the defect's structures."]}}